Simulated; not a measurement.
{"film": "Ru", "face": "Ru(0001)", "precursor": "RuCp2", "co_reactants": ["O2"], "abbreviations": {"CpH": "cyclopentadiene, C5H6", "Cp": "cyclopentadienyl, C5H5"}, "about": "A calculated cycle of thermal atomic layer deposition (ALD), in growth on one face of the film itself, so it says nothing of nucleation on another material. Its values are calculated, and use a measurement only where they say so. The precursor and the process may never have been tried, and volatility wasn't calculated. * marks an adsorbed species, (g) a gas and (s) a solid. Formulas show which atoms are joined, and no multiple bonds.", "caveat": "In rev-vdW-DF2's tests of this slab with Cl, CO and an adatom, a finer k-mesh than the energies' moved an energy of adsorption by up to 0.01 eV (0.5%), a wider cell (where the site was the same) by 0.01 eV (0.6%), and more held layers by 0.07 eV (3.3%), where the percentages are of those energies' mean size.", "series": ["Thermal ALD on Ru(0001) with O2, in which the metal's precursor changes", "Thermal ALD on Ru(0001) from RuCp2, in which the co-reactant changes", "Thermal ALD from RuCp2 and O2, in which the film or its face changes"], "conditions": "RuCp2 at 10 Pa for 2 s, then O2 at 100 Pa for 10 s, each followed by 5 s in vacuum.", "method": {"slab": "The slab was cut from the crystal at rev-vdW-DF2's lattice (a = 2.711, c = 4.276 Å), and is 6.4 Å thick, with its lowest 50% of atoms held.", "dft": "Plane-wave PAW DFT in our DFT code. Each adsorbed fragment and each step was calculated alone on a slab about 11 to 14 Å wide. Learned potentials proposed poses and paths, and rev-vdW-DF2 gave the structures and the adsorbates' harmonic vibrations. r²SCAN+rVV10, optB88-vdW and RPBE are single points on those. optB88-vdW is close kin to rev-vdW-DF2, so their agreement shows little. RPBE has no dispersion, and can leave a molecule unbound on those structures, which acts as a false barrier to its landing, so its kinetics means little for bulky precursors.", "network": "The steps were listed by rule: the loss of each ligand, the scissions of small fragments, chosen transfers of H and of ligands, and the ways to volatile products. A step outside that list may be faster. A metal complex or silane that any of our cycles doses is taken only in the pose in which it lands, even where a step makes it on the face. Some have a form that is lower by 0.2 to about 2 eV, so such a step can be far too slow. A larger ligand breaks down only by the one or two routes that a rough search with the learned potential PET-MAD found easiest, and takes H in one order. That choice matters: for one Ru precursor, adding other cycles' carbon fragments cut the growth 7 to 600 times, and the precursor's own deposition thousands of times.", "rates": "Harmonic transition-state theory, on the adsorbates' own modes less a saddle's lowest, with those under 50 cm⁻¹ raised to that, and ideal gases with their full entropy. There's no tunnelling, and equivalent paths count once. Diffusion and a molecule's landing in its adsorbed state are assumed to have no barrier. An atom joins or leaves a solid, with no barrier, as a bare adatom. On a flat face a lone one usually lies well above the solid, so the last ligand may leave more easily at a real step or island. A metal atom can also do so with one of the face's O, as at a kink, and in a further run with one halogen. Either can give etching, which may or may not be real. Where DFT's layers of a compound film's own elements, or of Al or Zn, gather into islands, atoms also pass straight between those and the solids, which can speed etching as well as growth, though a step's values are a lone adatom's. Other atoms first have to leave theirs.", "simulation": "Our own mean-field rate equations, with 15 sites a nm² and nothing fitted to measurements, ran from the clean face for up to 100 cycles. Residues can go on building up for thousands, so even a growth that isn't marked as still changing may later fall, or stop. By-products never return, one with a metal, Si or B but no C or H leaves no faster than its vapour pressure in that functional allows (where it isn't also a reactant, and the calculated solids and 100 Pa of O2 can make it up; RPBE's is often many powers of ten above the others', and can give false etching), and the face keeps its structure. In a cycle, residues stay on top and block the face, and a solid that their chemical potentials favour is only noted. The precursor was also run by itself, on the steps that all its cycles on this face share, and once more with its metal's carbides, nitrides, oxides and phosphides free to grow and one atomic layer of the film within reach. Any carbon of its own can also become graphite, with no barrier, in a third such run, and in no other. In those three its own O, and its N except on a nitride, are crowded as its other fragments are. No other solid has a surface of its own, so the model can miss the growth of an oxide that ends a real window. The cycles ended sooner only where they repeated exactly, or were very slow to integrate. Any others are marked as still changing if their deposit varied by over 5% plus 0.005 atoms a nm² in the last 30, unless they swing. A swing's mean can depend on the time steps. Bare foreign adatoms that are under 1e-20 a site name no solid, unless the face also holds islands of them, or bare carbon chains.", "crowding": "A fragment's binding weakens as in DFT's layers of it, or of one with the same two or more atoms other than H, and steeply beyond the densest, which a small cell can make too sharp for a large ligand. Any other, and NH3, is raised by the layer's spreading pressure times its van der Waals footprint, and if it's volatile by at most its binding. Any attraction in DFT's layers is left out, unless single atoms gather into islands. A gas with a calculated vapour pressure counts as volatile above 1e-4 Pa, a sharp switch that can itself start or stop the growth. Only this cycle's own layers lend their curves, so another cycle on this face may crowd the same fragment differently. A molecule that may lie on top of the layer takes almost no room, so one that evaporates slowly can pile up past a layer. A metal complex's saddle is raised as its reactants are, and any other by the mean of its two sides. There are no hydrogen bonds between unlike species, so NH3 and H2O are hindered too much. In 5678 of our rev-vdW-DF2 calculations of a fragment or a saddle in a layer of another, made after this rule was chosen, the mean rise was 0.52 eV, and 0.80 eV by this rule, whose mean error was 0.50 eV (77% of the rises' mean size). 40% of those layers were of O, CO, Cl or F, and 75% on pure metals. A full layer can jam, since a step's products need their whole size in it, which can give a false lack of growth. Growth can be very sensitive to those sizes: making one residue 7% smaller cut one cycle's a hundredfold, and giving fragments that differ only in H their own sizes, in place of one, moved some onsets by over 200 K, in several functionals alike. The model also assumes that H crowds only H, that bare metal atoms crowd only each other, that a co-reactant's own O, N, halogen, Si, B, Al or Zn species crowd only each other (but for O beside a halide or oxide precursor), and that all the rest crowd each other. In DFT's layers those groups do crowd each other. The assumption stands in for a real layer's defects and for reactions on top of it, so the groups' amounts can add up to more than a real face holds. One further run has a single group. Where a layer was calculated in two cells, and its lone fragment binds more strongly in the wider one than in the narrower, that gain is left out, as is any smaller repulsion."}, "checks_against_measurements": ["This model missed our pass mark against published processes (70% of each outcome right, and temperatures within 50 K, better than guessing their median and 75% in order). So did an earlier version, whose cases guided its changes. It ran at its own doses, on flat faces, and is fitted to no case, but wasn't built blind to any. Growth counted, self-limited or not, at any temperature that the paper tried, unless one foreign solid stayed favoured. The figures are rev-vdW-DF2's. Its new cases are too few for a pass. Of 6 processes that grew the metal, it grew it in 3, but all of those are just old cases with one more dose. In 6 that grew an oxide or a nitride, it grew no metal, but nothing else either. For 7 precursors, its temperatures of decomposition were a mean 219 K from the published ones (42% of the absolute temperature; +162 K with its sign), or 120 K (23%; +40 K) if their carbon can become graphite, against 85 K for guessing their median. Many of the published ones are only upper bounds, and one is disputed. On the old cases, which are no test of the changes, it grew the metal in 19 of the 24 that did (RPBE in 4, and rev-vdW-DF2 in 2 if every adsorbate crowds every other), and wrongly in 3 of the 11 that didn't. It was off by 78 K (16%; +58 K) in 18 lowest reported temperatures of growth, against 47 K for guessing, and by 267 K (50%; +255 K) in 8 of decomposition, or 126 K (24%; +37 K) with graphite, against 86 K. Temperatures outside 50 to 650 °C count as those ends, and without graphite 9 of the 15 precursors didn't decompose below 650 °C. Most of the processes that grew the metal burn the ligands of Ru, Rh or Ir, and none confirms the model's growth from a chloride, or of a silicide or an aluminide.", "Against the tabulated enthalpies of 26 whole reactions of 12 precursors (halides, carbonyls and RuO₄), for each molecule of precursor, the mean absolute error was 1.57 eV (47% of the mean size) in rev-vdW-DF2, 1.59 (47%) in r²SCAN+rVV10, 1.94 (57%) in optB88-vdW and 1.76 (52%) in RPBE. Every one was too far uphill in every method, so the methods' spread doesn't show this error. VASP repeated three of them in all but RPBE, and was a further 0.05 to 0.36 eV uphill (2% to 13% of the error). In rev-vdW-DF2, 93 differences between them of over 0.3 eV (5.1 on average) were 15% off, and 95% had the right sign. So rev-vdW-DF2 missed our pass mark (0.5 eV and 15%). For 3 that burn two precursors' ligands, the mean absolute error was 5.53 eV (8.9% of the mean size) in rev-vdW-DF2, 4.46 (7.1%) in r²SCAN+rVV10, 5.67 (9.1%) in optB88-vdW and 4.88 (7.8%) in RPBE. So rev-vdW-DF2 missed our pass mark (the same).", "Against 15 barriers of small molecules on Ru, Rh, Ir and NiAl, derived from measurements (three are those of functionals that match molecular beams, one of them RPBE), the mean absolute error was 0.41 eV (46% of the mean size) in rev-vdW-DF2, 0.50 (55%) in r²SCAN+rVV10, 0.35 (39%) in optB88-vdW and 0.16 (18%) in RPBE. On average rev-vdW-DF2 put the 7 from the gas 0.56 eV (77%) too low, the 5 splittings on the surface 0.29 eV (31%) too low and the 3 recombinations 0.28 eV (22%) too high. In rev-vdW-DF2, 29 differences between them of over 0.2 eV (0.87 on average) were 58% off, and 86% had the right sign. So rev-vdW-DF2 missed our pass mark (0.2 eV and 25%, with differences under 50% off and 85% right in sign). RPBE met it. Trends between faces are barely tested. No measured case had a halogen, a precursor or a large ligand, or was on Mo or a silicide.", "Against 9 binding energies of H, O and small molecules on Ru, Rh and Ir, derived from measurements, the mean absolute error was 0.33 eV (29% of the mean size) in rev-vdW-DF2, 0.49 (43%) in r²SCAN+rVV10, 0.33 (29%) in optB88-vdW and 0.29 (25%) in RPBE. In rev-vdW-DF2, all of them were too strong. RPBE's error is mostly that of NH₃ and two alkanes, which it binds too weakly or not at all. In rev-vdW-DF2, 7 differences between them of over 0.2 eV (0.61 on average) were 25% off, and 100% had the right sign. So rev-vdW-DF2 missed our pass mark (0.2 eV and 25%, with differences under 50% off and 85% right in sign). Trends between faces are barely tested. No measured case had a halogen, a precursor or a large ligand, or was on Mo or a compound."], "this_network": {"fragments": 80, "steps": {"with a saddle": 137, "with no saddle on their lowest proposed path": 3, "with an estimated top": 3}, "layers": 12}, "how_steps_are_given": "Each functional's list is the reaction energy and the barrier (electronic, in eV), and log10 of the rate constant per second at 200, 300 and 400 °C. All are for the bare face, and count from reactants that lie apart, so crowding changes them. A rate is the constant times each reactant's coverage, and a landing's is for one site at its dose's pressure. The bonds and the prefactor are rev-vdW-DF2's, and the prefactor goes with the electronic barrier at 300 °C. The lists of fastest steps rank only scissions, chosen transfers and desorption, and not additions or most other reverse steps, which may be faster.", "cycle": {"simulation": "rev-vdW-DF2's at 375 °C", "outcome": "self-limited growth", "its last cycle's balance for each Ru atom, to two figures, without traces but with side reactions, which an endless supply of gas can make huge": "RuCp2(g) + 9.3 O2(g) → Ru(s) + 8.2 CO2(g) + 1.9 CO(g) + 4.6 H2(g) + 0.41 H2O(g)", "route": "One closed route along that cycle's net flows, for one unit of Ru. Others run beside it, so its net reaction needn't be the balance.", "net": {"reaction": "RuCp2(g) + 10 O2(g) → Ru(s) + 10 CO2(g) + 5 H2(g)", "electronic energy, and free energy at 200, 300 and 400 °C with each gas at 1 bar, in eV": {"rev-vdW-DF2": [-40.62, -43.25, -43.69, -44.14], "r²SCAN+rVV10": [-39.77, -42.41, -42.84, -43.3], "optB88-vdW": [-40.94, -43.57, -44.01, -44.46], "RPBE": [-40.0, -42.63, -43.07, -43.52]}, "agreement": "The functionals agree on the sign at 300 °C, where they differ by up to 1.17 eV, or 3% of its mean size.", "by_other_methods": {"about": "Enthalpy at 298 K, partly from measurement. The gases and the solid's free atoms are in each method, in Gaussians, with rev-vdW-DF2's vibrations. The atoms condense by their elements' measured enthalpies of sublimation (CRC Handbook, 2000), and a compound forms from its elements in rev-vdW-DF2. It has no spin–orbit coupling, whose lowering of a heavy atom would put deposition further downhill. No rate or simulation uses it. Against the tabulated enthalpies of 12 reductions of gaseous halides and oxides by H₂, the mean absolute error was 0.46 eV (20% of the mean size) in ωB97M-V, 0.55 (23%) in ωB97M(2) and 0.35 (15%) in CCSD(T). So ωB97M-V missed our pass mark (0.5 eV and 15%). On the 26 reactions by which the slabs' methods were checked, the mean absolute error was 0.72 eV (21% of the mean size) in ωB97M-V, 0.85 (25%) in ωB97M(2) and 0.32 (9.4%) in CCSD(T). On the 3 that burn ligands, the mean absolute error was 1.68 eV (2.7% of the mean size) in ωB97M-V, 1.68 (2.7%) in ωB97M(2) and 0.32 (2.1%) in CCSD(T) (on the 1 that gave a value). No scored case had Rh or Ir.", "enthalpy_at_25_°C_eV": {"CCSD(T)": -42.75, "ωB97M-V": -42.28, "ωB97M(2)": -42.01}}}, "doses": [{"dose": "RuCp2", "sum": "RuCp2(g) + 4 O* → Ru(s) + 2 CCHCHC* + 2 CO2(g) + 3 H2(g)", "steps": [{"step": "RuCp2(g) → RuCp2*", "rev-vdW-DF2": [-1.12, 0.0, 3.7, 3.7, 3.6], "r²SCAN+rVV10": [-1.43, 0.0, 3.7, 3.7, 3.6], "optB88-vdW": [-1.06, 0.0, 3.7, 3.7, 3.6], "RPBE": [0.53, 0.53, -5.1, -3.9, -3.1]}, {"step": "RuCp2* → Ru(cyclo[CCHCHCHCH])(Cp)* + H*", "rev-vdW-DF2": [-2.46, 0.27, 11.1, 11.3, 11.5], "r²SCAN+rVV10": [-2.57, 0.28, 10.9, 11.2, 11.4], "optB88-vdW": [-2.38, 0.31, 10.6, 11.0, 11.3], "RPBE": [-1.73, 0.23, 11.5, 11.7, 11.9], "bonds_at_the_saddle": "C–H 1.50 Å", "log10_prefactor": 13.7}, {"step": "Ru(cyclo[CCHCHCHCH])(Cp)* → Ru(Cp)* + cyclo[CCHCHCHCH]*", "rev-vdW-DF2": [0.47, 0.79, 4.9, 6.3, 7.4], "r²SCAN+rVV10": [0.43, 0.83, 4.5, 6.0, 7.1], "optB88-vdW": [0.45, 0.77, 5.1, 6.5, 7.5], "RPBE": [0.3, 0.75, 5.3, 6.7, 7.7], "bonds_at_the_saddle": "Ru–C 2.85 Å", "log10_prefactor": 13.3}, {"step": "Ru(Cp)* → Ru(cyclo[CCHCHCHCH])* + H*", "rev-vdW-DF2": [-0.18, 0.96, 3.2, 4.7, 5.8], "r²SCAN+rVV10": [-0.27, 0.98, 3.0, 4.5, 5.6], "optB88-vdW": [0.02, 1.08, 1.9, 3.7, 4.9], "RPBE": [0.57, 1.27, -0.1, 2.0, 3.5], "bonds_at_the_saddle": "C–H 1.51 Å", "log10_prefactor": 13.1}, {"step": "Ru(cyclo[CCHCHCHCH])* → Ru* + cyclo[CCHCHCHCH]*", "rev-vdW-DF2": [0.45, 0.8, 4.8, 6.3, 7.4], "r²SCAN+rVV10": [0.51, 0.89, 3.9, 5.5, 6.7], "optB88-vdW": [0.44, 0.77, 5.2, 6.6, 7.6], "RPBE": [0.42, 0.79, 5.0, 6.5, 7.5], "bonds_at_the_saddle": "Ru–C 2.68 Å", "log10_prefactor": 13.4}, {"step": "cyclo[CCHCHCHCH]* → CHCHCHCHC*", "times": "2", "rev-vdW-DF2": [-0.91, 0.58, 7.0, 8.0, 8.8], "r²SCAN+rVV10": [-1.05, 0.6, 6.8, 7.9, 8.6], "optB88-vdW": [-0.84, 0.62, 6.6, 7.7, 8.5], "RPBE": [-0.83, 0.61, 6.7, 7.8, 8.5], "bonds_at_the_saddle": "C–C 1.95 Å", "log10_prefactor": 13.2}, {"step": "CHCHCHCHC* → CCHCHCHC* + H*", "times": "2", "rev-vdW-DF2": [-0.42, 0.15, 12.3, 12.5, 12.6], "r²SCAN+rVV10": [-0.45, 0.15, 12.4, 12.5, 12.7], "optB88-vdW": [-0.41, 0.17, 12.2, 12.4, 12.5], "RPBE": [-0.42, 0.15, 12.4, 12.5, 12.7], "bonds_at_the_saddle": "C–H 1.54 Å", "log10_prefactor": 13.9}, {"step": "CCHCHCHC* → CCHCCHC* + H*", "times": "2", "rev-vdW-DF2": [0.57, 1.16, 2.6, 4.5, 5.8], "r²SCAN+rVV10": [0.56, 1.18, 2.4, 4.2, 5.6], "optB88-vdW": [0.7, 1.29, 1.2, 3.3, 4.8], "RPBE": [0.69, 1.28, 1.4, 3.4, 4.9], "bonds_at_the_saddle": "C–H 1.55 Å", "log10_prefactor": 14.6}, {"step": "CCHCCHC* → CCHC* + CHC*", "times": "2", "rev-vdW-DF2": [0.12, 1.18, 1.5, 3.7, 5.2], "r²SCAN+rVV10": [0.03, 1.19, 1.4, 3.6, 5.1], "optB88-vdW": [0.18, 1.19, 1.4, 3.5, 5.0], "RPBE": [0.13, 1.2, 1.3, 3.5, 5.0], "bonds_at_the_saddle": "C–C 2.12 Å", "log10_prefactor": 14.0}, {"step": "CHC* → C2* + H*", "times": "2", "rev-vdW-DF2": [0.48, 1.31, 0.7, 2.9, 4.5], "r²SCAN+rVV10": [0.42, 1.31, 0.7, 2.9, 4.5], "optB88-vdW": [0.52, 1.35, 0.3, 2.6, 4.2], "RPBE": [0.55, 1.37, 0.0, 2.4, 4.0], "bonds_at_the_saddle": "C–H 1.60 Å", "log10_prefactor": 14.4}, {"step": "CCHC* + H* → CHCHC*", "times": "2", "rev-vdW-DF2": [-0.09, 0.56, 7.3, 8.3, 9.1], "r²SCAN+rVV10": [-0.06, 0.6, 6.9, 8.0, 8.8], "optB88-vdW": [-0.17, 0.56, 7.3, 8.4, 9.1], "RPBE": [-0.14, 0.56, 7.3, 8.4, 9.1], "bonds_at_the_saddle": "C–H 1.67 Å", "log10_prefactor": 13.3}, {"step": "C2* + O* → CCO*", "times": "2", "rev-vdW-DF2": [0.15, 2.1, -9.1, -5.2, -2.5], "r²SCAN+rVV10": [0.38, 2.34, -11.6, -7.3, -4.2], "optB88-vdW": [0.06, 2.11, -9.2, -5.3, -2.5], "RPBE": [-0.3, 2.02, -8.3, -4.5, -1.9], "bonds_at_the_saddle": "C–O 1.78 Å", "log10_prefactor": 13.3}, {"step": "CCO* → CO* + C*", "times": "2", "rev-vdW-DF2": [-0.63, 0.38, 9.0, 9.6, 10.0], "r²SCAN+rVV10": [-0.81, 0.31, 9.7, 10.2, 10.6], "optB88-vdW": [-0.62, 0.43, 8.4, 9.2, 9.7], "RPBE": [-0.59, 0.44, 8.4, 9.1, 9.6], "bonds_at_the_saddle": "C–C 1.76 Å", "log10_prefactor": 13.0}, {"step": "CHCHC* + C* → CCHCHC*", "times": "2", "rev-vdW-DF2": [-0.28, 1.02, 2.0, 3.9, 5.3], "r²SCAN+rVV10": [-0.14, 1.16, 0.5, 2.7, 4.2], "optB88-vdW": [-0.3, 1.04, 1.8, 3.8, 5.1], "RPBE": [-0.34, 1.01, 2.1, 4.0, 5.4], "bonds_at_the_saddle": "C–C 2.00 Å", "log10_prefactor": 12.9}, {"step": "CO* + O* → CO2*", "times": "2", "rev-vdW-DF2": [1.39, 1.67, -4.9, -1.8, 0.4], "r²SCAN+rVV10": [1.45, 1.85, -6.7, -3.3, -0.9], "optB88-vdW": [1.46, 1.68, -5.0, -1.9, 0.3], "RPBE": [1.5, 1.68, -4.9, -1.8, 0.3], "bonds_at_the_saddle": "O–C 1.69 Å", "log10_prefactor": 12.9}, {"step": "CO2* → CO2(g)", "times": "2", "rev-vdW-DF2": [0.5, 0.5, 10.9, 11.8, 12.4], "r²SCAN+rVV10": [0.74, 0.74, 8.3, 9.7, 10.6], "optB88-vdW": [0.45, 0.45, 11.4, 12.2, 12.8], "RPBE": [-0.37, 0.0, 13.0, 13.1, 13.1], "log10_prefactor": 16.2}, {"step": "2 H* → H2*, with no saddle by assumption", "times": "3", "note": "Many starts of H2* fell apart as they relaxed on the learned potential PET-MAD, so the simulation lets it split and rejoin with no saddle, beside any path that has one. DFT didn't test that.", "reaction_energy_eV": {"rev-vdW-DF2": 0.71, "r²SCAN+rVV10": 0.77, "optB88-vdW": 0.67, "RPBE": 0.66}}, {"step": "H2* → H2(g)", "times": "3", "rev-vdW-DF2": [0.52, 0.52, 9.1, 9.9, 10.5], "r²SCAN+rVV10": [0.69, 0.69, 7.3, 8.5, 9.3], "optB88-vdW": [0.44, 0.44, 9.9, 10.6, 11.1], "RPBE": [0.28, 0.28, 11.6, 12.0, 12.3], "log10_prefactor": 14.5}, {"step": "Ru* → Ru(s)", "reaction_energy_eV": {"rev-vdW-DF2": -1.34, "r²SCAN+rVV10": -1.37, "optB88-vdW": -1.26, "RPBE": -1.24}}]}, {"dose": "O2", "sum": "2 CCHCHC* + 10 O2(g) → 8 CO2(g) + 2 H2(g) + 4 O*", "steps": [{"step": "CCHCHC* → CHCHC* + C*", "times": "2", "rev-vdW-DF2": [0.28, 1.3, -0.4, 1.9, 3.6], "r²SCAN+rVV10": [0.14, 1.3, -0.4, 2.0, 3.6], "optB88-vdW": [0.3, 1.33, -0.7, 1.7, 3.4], "RPBE": [0.34, 1.35, -1.0, 1.5, 3.2], "bonds_at_the_saddle": "C–C 2.00 Å", "log10_prefactor": 13.4}, {"step": "CHCHC* → CCHC* + H*", "times": "2", "rev-vdW-DF2": [0.09, 0.65, 7.6, 8.6, 9.3], "r²SCAN+rVV10": [0.06, 0.66, 7.5, 8.5, 9.2], "optB88-vdW": [0.17, 0.73, 6.7, 7.9, 8.7], "RPBE": [0.14, 0.7, 7.0, 8.1, 8.9], "bonds_at_the_saddle": "C–H 1.67 Å", "log10_prefactor": 14.3}, {"step": "CCHC* → CHC* + C*", "times": "2", "rev-vdW-DF2": [-0.33, 0.91, 4.3, 5.9, 7.1], "r²SCAN+rVV10": [-0.47, 0.86, 4.7, 6.3, 7.4], "optB88-vdW": [-0.3, 0.95, 3.9, 5.6, 6.8], "RPBE": [-0.27, 0.96, 3.7, 5.5, 6.7], "bonds_at_the_saddle": "C–C 1.90 Å", "log10_prefactor": 13.9}, {"step": "O2(g) → O2*", "times": "10", "rev-vdW-DF2": [-1.0, 0.0, 5.2, 5.1, 5.1], "r²SCAN+rVV10": [-0.82, 0.0, 5.2, 5.1, 5.1], "optB88-vdW": [-1.02, 0.0, 5.2, 5.1, 5.1], "RPBE": [-0.36, 0.0, 5.2, 5.0, 4.7]}, {"step": "CHC* → CH* + C*", "times": "2", "rev-vdW-DF2": [-0.3, 1.04, 2.1, 3.9, 5.3], "r²SCAN+rVV10": [-0.41, 1.07, 1.8, 3.7, 5.1], "optB88-vdW": [-0.32, 1.03, 2.2, 4.0, 5.4], "RPBE": [-0.26, 1.05, 2.0, 3.9, 5.2], "bonds_at_the_saddle": "C–C 2.12 Å", "log10_prefactor": 13.1}, {"step": "O2* → 2 O*, with no saddle by assumption", "times": "10", "note": "Many starts of O2* fell apart as they relaxed on the learned potential PET-MAD, so the simulation lets it split and rejoin with no saddle, beside any path that has one. DFT didn't test that.", "reaction_energy_eV": {"rev-vdW-DF2": -5.12, "r²SCAN+rVV10": -5.59, "optB88-vdW": -5.11, "RPBE": -4.73}}, {"step": "CH* → C* + H*", "times": "2", "rev-vdW-DF2": [0.05, 0.84, 5.2, 6.6, 7.6], "r²SCAN+rVV10": [-0.04, 0.82, 5.4, 6.8, 7.8], "optB88-vdW": [0.11, 0.9, 4.6, 6.1, 7.2], "RPBE": [0.12, 0.9, 4.7, 6.2, 7.2], "bonds_at_the_saddle": "C–H 1.62 Å", "log10_prefactor": 14.1}, {"step": "C* + O* → CO*", "times": "8", "rev-vdW-DF2": [0.25, 2.28, -10.4, -6.1, -3.2], "r²SCAN+rVV10": [0.44, 2.51, -12.7, -8.1, -4.8], "optB88-vdW": [0.18, 2.3, -10.6, -6.3, -3.3], "RPBE": [-0.21, 2.21, -9.6, -5.5, -2.6], "bonds_at_the_saddle": "C–O 1.77 Å", "log10_prefactor": 13.9}, {"step": "CO* + O* → CO2*", "times": "8", "values": "as above"}, {"step": "CO2* → CO2(g)", "times": "8", "values": "as above"}, {"step": "2 H* → H2*, with no saddle by assumption", "times": "2", "values": "as above"}, {"step": "H2* → H2(g)", "times": "2", "values": "as above"}]}]}, "competing_reactions": {"fastest_steps_of_each_reactant_and_ligand": {"RuCp2*": [{"step": "RuCp2* → Ru(cyclo[CCHCHCHCH])(Cp)* + H*", "values": "as above"}, {"step": "RuCp2* → RuCp2(g)", "rev-vdW-DF2": [1.12, 1.12, 4.2, 6.2, 7.6], "r²SCAN+rVV10": [1.43, 1.43, 0.9, 3.4, 5.2], "optB88-vdW": [1.06, 1.06, 4.8, 6.7, 8.0], "RPBE": [-0.53, 0.0, 13.0, 13.1, 13.1], "log10_prefactor": 16.0}, {"step": "RuCp2* + O* → Ru(cyclo[CCHCHCHCH])(Cp)* + OH*", "rev-vdW-DF2": [-1.73, 0.83, 4.5, 5.9, 6.9], "r²SCAN+rVV10": [-1.76, 0.93, 3.4, 5.0, 6.1], "optB88-vdW": [-1.68, 0.83, 4.5, 5.9, 6.9], "RPBE": [-1.06, 0.81, 4.8, 6.1, 7.1], "bonds_at_the_saddle": "C–H 1.68 Å, H–O 1.97 Å", "log10_prefactor": 13.2}], "O2*": [{"step": "O2* → 2 O*", "note": "Its lowest proposed path had no saddle. Any further barrier is the height of a pose on that path over the lowest one.", "rev-vdW-DF2": [-5.12, 0.0, 13.0, 13.1, 13.1], "r²SCAN+rVV10": [-5.59, 0.0, 13.0, 13.1, 13.1], "optB88-vdW": [-5.11, 0.0, 13.0, 13.1, 13.1], "RPBE": [-4.73, 0.0, 13.0, 13.1, 13.1], "log10_prefactor": 13.1}, {"step": "O2* → O2(g)", "rev-vdW-DF2": [1.0, 1.0, 5.8, 7.5, 8.7], "r²SCAN+rVV10": [0.82, 0.82, 7.7, 9.1, 10.1], "optB88-vdW": [1.02, 1.02, 5.5, 7.3, 8.5], "RPBE": [0.36, 0.36, 12.6, 13.1, 13.1], "log10_prefactor": 16.3}], "(Cp)*": [{"step": "(Cp)* → cyclo[CCHCHCHCH]* + H*", "rev-vdW-DF2": [0.32, 0.89, 5.0, 6.4, 7.5], "r²SCAN+rVV10": [0.28, 0.9, 4.9, 6.4, 7.4], "optB88-vdW": [0.4, 0.95, 4.3, 5.9, 7.0], "RPBE": [0.4, 0.95, 4.3, 5.9, 7.0], "bonds_at_the_saddle": "C–H 1.68 Å", "log10_prefactor": 14.2}, {"step": "(Cp)* → CHCHCHCHCH*", "rev-vdW-DF2": [-0.11, 0.89, 3.7, 5.2, 6.3], "r²SCAN+rVV10": [-0.25, 0.92, 3.3, 4.9, 6.1], "optB88-vdW": [0.02, 0.95, 3.0, 4.7, 5.9], "RPBE": [0.03, 0.96, 3.0, 4.6, 5.8], "bonds_at_the_saddle": "C–C 1.97 Å", "log10_prefactor": 13.0}, {"step": "(Cp)* + O* → cyclo[CCHCHCHCH]* + OH*", "rev-vdW-DF2": [1.05, 1.76, -4.4, -1.4, 0.8], "r²SCAN+rVV10": [1.09, 1.85, -5.4, -2.2, 0.1], "optB88-vdW": [1.09, 1.83, -5.1, -2.0, 0.3], "RPBE": [1.06, 1.82, -5.1, -1.9, 0.3], "bonds_at_the_saddle": "C–H 1.55 Å, H–O 1.18 Å", "log10_prefactor": 14.1}]}, "the_precursor_alone": {"about": "One dose and purge of the precursor on the clean face at 400 °C, in rev-vdW-DF2's simulation.", "gases_given_off_less_taken_up_per_nm2": {"H2(g)": 3.9, "RuCp2(g)": -2.0}, "left_on_each_nm2": {"CCHCHCHC*": 3.9}, "one_of_its_routes": "RuCp2(g) → Ru(s) + 2 CCHCHCHC* + 2 H2(g)", "steps": [{"step": "RuCp2(g) → RuCp2*", "values": "as above"}, {"step": "RuCp2* → Ru(cyclo[CCHCHCHCH])(Cp)* + H*", "values": "as above"}, {"step": "Ru(cyclo[CCHCHCHCH])(Cp)* → Ru(Cp)* + cyclo[CCHCHCHCH]*", "values": "as above"}, {"step": "Ru(Cp)* → Ru(cyclo[CCHCHCHCH])* + H*", "values": "as above"}, {"step": "Ru(cyclo[CCHCHCHCH])* → Ru* + cyclo[CCHCHCHCH]*", "values": "as above"}, {"step": "cyclo[CCHCHCHCH]* → CHCHCHCHC*", "times": "2", "values": "as above"}, {"step": "CHCHCHCHC* → CCHCHCHC* + H*", "times": "2", "values": "as above"}, {"step": "2 H* → H2*, with no saddle by assumption", "times": "2", "values": "as above"}, {"step": "H2* → H2(g)", "times": "2", "values": "as above"}, {"step": "Ru* → Ru(s)", "values": "as above"}]}, "by_thermodynamics": {"about": "Each reactant's most favourable overall reaction by itself or with the film, whatever its rate, among the calculated solids and this network's gases, by rev-vdW-DF2's free energy at 300 °C.", "RuCp2": {"reaction": "RuCp2(g) → Ru(s) + 15/2 C(s) + 5/2 CH4(g)", "electronic energy, and free energy at 200, 300 and 400 °C with each gas at 1 bar, in eV": {"rev-vdW-DF2": [-4.56, -5.42, -5.58, -5.74], "r²SCAN+rVV10": [-4.64, -5.5, -5.66, -5.82], "optB88-vdW": [-4.73, -5.59, -5.76, -5.91], "RPBE": [-3.37, -4.23, -4.39, -4.54]}, "agreement": "The functionals agree on the sign at 300 °C, where they differ by up to 1.37 eV, or 26% of its mean size."}, "O2": {"reaction": "Ru(s) + O2(g) → RuO2(s)", "electronic energy, and free energy at 200, 300 and 400 °C with each gas at 1 bar, in eV": {"rev-vdW-DF2": [-3.52, -2.56, -2.37, -2.18], "r²SCAN+rVV10": [-3.73, -2.77, -2.58, -2.4], "optB88-vdW": [-3.79, -2.83, -2.64, -2.45], "RPBE": [-2.5, -1.54, -1.35, -1.16]}, "agreement": "The functionals agree on the sign at 300 °C, where they differ by up to 1.29 eV, or 58% of its mean size."}}, "decomposition_in_the_gas": {"method": "Single points in Gaussian bases in our DFT code, on PBE0-D3(BJ) structures, for the single steps that a search with the learned potential OrbMol-v2 found likeliest. Saddles have transition-state theory's rates, and bonds that break without one a ceiling, from rejoining at every collision. The rates are for 10 Pa of the vapour in 100 Pa of N2, and are forward ones alone, so less is lost where the products rejoin. Surfaces, chains and routes of several steps aren't counted, and can be far faster. Against 5 measured rates of silanes' and aluminium alkyls' eliminations at high pressure, the rates were off by a mean factor of 18.1 in ωB97M-V, 19.8 in PBE0-D3(BJ) and 86.0 in r²SCAN-D4. As free-energy barriers, in ωB97M-V, 8 differences between them of over 0.2 eV (0.68 on average) were 29% off, and 100% had the right sign. So ωB97M-V missed our pass mark (tenfold, with differences under 50% off and 85% right in sign). No transition metal's rate was checked, nor the slowing at low pressure. These rates aren't in the simulation.", "RuCp2": {"fastest_at_400_°C": "RuCp2 → Ru(cyclo[CCHCHCHCH])Cp + H", "log10 of a ceiling on the calculated channels' forward rate per second at 200, 300 and 400 °C": {"ωB97M-V": [-35.8, -26.4, -19.7], "PBE0-D3(BJ)": [-33.4, -24.4, -18.0], "r²SCAN-D4": [-32.1, -23.3, -17.1], "ωB97M(2)": [-35.1, -25.8, -19.2], "CCSD(T)": [-34.8, -25.5, -19.0]}}, "O2": {"fastest_at_400_°C": "O2 → 2 O", "log10 of a ceiling on the calculated channels' forward rate per second at 200, 300 and 400 °C": {"ωB97M-V": [-48.3, -38.7, -32.0], "PBE0-D3(BJ)": [-49.1, -39.4, -32.5], "r²SCAN-D4": [-51.4, -41.2, -34.1], "ωB97M(2)": [-47.9, -38.4, -31.7], "CCSD(T)": [-45.8, -36.6, -30.2]}}}}, "simulated_growth": {"about": "Simulated every 25 °C. Growth is the metal's atoms a nm² in the last cycle, and counts from 0.15. It's unlimited, as in chemical vapour deposition, if it's over 30 or if a dose of the precursor by itself still deposits over a quarter as much after 200 to 1,900 s of it, on the shared steps, which lack any traps or routes that this cycle's add. That deposit may then still be changing, by tenfold or more. What one reactant deposits otherwise is named at about that share, and etching is a net loss of the metal. Such rates assume an endless supply of gas. Self-limited growth needn't be saturated, since the cycle may clear the residues that stop a reactant by itself. A window is where growth is self-limited, the metal's share of the deposit is within 9 at.% of the film's, the precursor doesn't go on depositing with its residues, and no foreign solid is named. One is named only if it's favoured at the end of every dose (in unlimited growth, of the precursor's), among the elements and the incomplete set of compounds, nearly all binary, that were calculated. The face also has to hold over one atom a nm² of each of its foreign elements, even if only in whole ligands, so a solid may be favoured within a window too. Of several, the one that gains most for each of its atoms is named, though another may be more stable. Where the cycles swing, and no solid passes that test in all of them, one that passes it in over half of them is named. All four functionals put every checked deposition from a halide, a carbonyl or RuO4 too far uphill, by about half of its enthalpy's mean size, so a lack of growth, or etching, may be false even where they agree.", "doubt": "The precursor's carbon has no sink in the model's main runs, so any that stays shuts the face, and limits the growth by assumption. A lack of deposition by the precursor alone, or a window's upper end, is therefore no sign that it's stable. In the other limit, if its carbon can also become graphite with no barrier, which may be too easy, the precursor alone first goes on depositing at 375 °C in rev-vdW-DF2. Only bare C atoms and chains become graphite, so any other fragments can jam the face, and delay that by over 100 K. RuO2 leaves as fast as its vapour pressure in the model allows at 500 °C in RPBE. That rate is an upper bound, and the pressure can be several powers of ten off, so any etching, onset or end of growth there is unsure. At 225 °C in optB88-vdW the cycles don't settle, but swing, and their mean is given. Such swings need the model's uniform layer, and may not be real. Up to 400 °C the film is etched as RuO4 in only some functionals (350 to 400 °C in RPBE), so that may be their error. Whether rev-vdW-DF2 has a window rests on which adsorbates are assumed to crowd each other.", "rev-vdW-DF2": {"outcomes": {"50 to 250 °C": "no growth of Ru, with solid RuO2 favoured", "325 to 650 °C": "self-limited growth"}, "°C": [100, 150, 200, 250, 300, 350, 400], "Ru in a cycle": [0, 0, 0, 0.013, 1.9, 1.9, 2.2], "Ru from the precursor alone, with no sink for its carbon": [0, 0, 0, 0, 0, 0, 0], "Ru from the precursor alone, if its residues can form solids, and its carbon graphite, with no barrier": [0, 0, 0, 0, 0, 0, 2.0], "C left in broken ligands by its first dose": [9.9, 20, 20, 20, 20, 20, 20], "at_250_°C_where_the_cycles_give_no_growth": {"left_on_each_nm2": {"O*": 16, "RuO(Cp)*": 3.0}, "most_limiting_step": "Ru(Cp)* → Ru(cyclo[CCHCHCHCH])* + H*, in the dose and purge of RuCp2. Its barrier on the bare face is 0.96 eV. Made ten times faster both ways, it raises the growth a few cycles later from 0.013 to 0.61, the most of 25 tried that pile up no residue. Over the last 20 of 200 more cycles the mean growth is 0.55 with that haste, and 0.013 without."}}, "r²SCAN+rVV10": {"outcomes": {"50 to 250 °C": "no growth of Ru, with solid RuO2 favoured", "275 to 325 °C": "self-limited growth, with solid RuO2 favoured", "350 to 650 °C": "self-limited growth"}, "°C": [100, 150, 200, 250, 300, 350, 400], "Ru in a cycle": [0, 0, 0, 0, 1.9, 1.9, 2.0], "Ru from the precursor alone, with no sink for its carbon": [0.0052, 0, 0, 0, 0, 0, 0], "Ru from the precursor alone, if its residues can form solids, and its carbon graphite, with no barrier": [0.0052, 0, 0, 0, 0, 0, 0.84], "C left in broken ligands by its first dose": [9.8, 19, 20, 20, 20, 20, 20], "at_250_°C_where_the_cycles_give_no_growth": {"left_on_each_nm2": {"O*": 16, "RuO(Cp)*": 3.1}, "most_limiting_step": "Ru(Cp)* → Ru(cyclo[CCHCHCHCH])* + H*, in the dose and purge of RuCp2. Its barrier on the bare face is 0.98 eV. Made ten times faster both ways, it raises the growth a few cycles later from 0.00015 to 0.00088, the most of 22 tried that pile up no residue. Over the last 20 of 200 more cycles the mean growth is 0.0008 with that haste, and 0.00016 without."}}, "optB88-vdW": {"outcomes": {"50 to 200 °C": "no growth of Ru, with solid RuO2 favoured", "250 °C": "no growth of Ru, with solid RuO2 favoured", "275 to 350 °C": "self-limited growth, with solid RuO2 favoured", "375 to 650 °C": "self-limited growth"}, "°C": [100, 150, 200, 250, 300, 350, 400], "Ru in a cycle": [0, 0, 0, 0, 1.9, 2.0, 2.1], "Ru from the precursor alone, with no sink for its carbon": [0.016, 0, 0, 0, 0, 0, 0], "Ru from the precursor alone, if its residues can form solids, and its carbon graphite, with no barrier": [0.016, 0, 0, 0, 0, 0.18, 2.0], "where_the_layer_swings_from_cycle_to_cycle_so_that_the_last_ones'_mean_is_given": "225 °C", "C left in broken ligands by its first dose": [9.4, 15, 20, 20, 20, 20, 20], "at_200_°C_where_the_cycles_give_no_growth": {"left_on_each_nm2": {"O*": 16, "CCHC*": 1.9, "CCHCHCHC*": 1.1, "CCHCHC*": 1.1}, "most_limiting_step": "None was confirmed. Making CCHCCHC* → CCHC* + CHC* ten times faster both ways raises the growth a few cycles later from 1.7e-08 to 9.4e-05, the most of 58 tried that pile up no residue, but that gain fades. Over the last 20 of 200 more cycles the mean growth is 6.3e-08 with that haste, and 1.8e-08 without. No other step was followed so long."}}, "RPBE": {"outcomes": {"50 to 325 °C": "no growth of Ru, with solid RuO2 favoured", "350 to 650 °C": "etching"}, "°C": [100, 150, 200, 250, 300, 350, 400], "Ru in a cycle": [0, 0, 0, 0, 0, -1.0, -1.1], "Ru from the precursor alone, with no sink for its carbon": [0, 0, 0, 0, 0, 0, 0], "Ru from the precursor alone, if its residues can form solids, and its carbon graphite, with no barrier": [0, 0, 0, 0, 0, 0, 0], "C left in broken ligands by its first dose": [0, 0, 0, 0, 0, 0, 0.011], "at_325_°C_where_the_cycles_give_no_growth": {"left_on_each_nm2": {"O*": 14}}}, "rev-vdW-DF2, if every adsorbate crowds every other": {"50 to 175 °C": "no growth of Ru, with solid RuO2 favoured", "200 to 400 °C": "no growth of Ru, with solid C favoured", "425 °C": "self-limited growth, with solid C favoured", "450 °C": "no growth of Ru, with solid C favoured", "475 to 550 °C": "self-limited growth, with solid C favoured", "575 to 650 °C": "etching"}}, "one_simulated_cycle": {"about": "Cycle 3 of rev-vdW-DF2's simulation at 375 °C, on each nm². Only the largest amounts are given.", "doses": [{"dose": "RuCp2", "gases_given_off_less_taken_up": {"H2(g)": 6.5, "CO(g)": 3.8, "CO2(g)": 3.0, "RuCp2(g)": -2.0, "H2O(g)": 0.61}, "left_after_its_purge": {"O*": 5.4, "CCHCHC*": 2.8, "C*": 1.1, "CCHC*": 0.41}}, {"dose": "O2", "gases_given_off_less_taken_up": {"O2(g)": -19, "CO2(g)": 14, "H2(g)": 2.8, "H2O(g)": 0.22}, "left_after_its_purge": {"O*": 16}}]}, "simulated_window_up_to_400_°C": {"rev-vdW-DF2": "325 to 400 °C", "r²SCAN+rVV10": "350 to 400 °C", "optB88-vdW": "375 to 400 °C", "RPBE": "none", "agreement": "The functionals disagree on whether there is one.", "rev-vdW-DF2, if every adsorbate crowds every other": "none", "what the precursor's own deposition leaves of each window if its carbon can also become graphite with no barrier": {"rev-vdW-DF2": "325 to 350 °C", "r²SCAN+rVV10": "350 to 375 °C", "optB88-vdW": "none"}, "caveat": "Within rev-vdW-DF2's window, a long dose of the precursor by itself favours solid C. It might go on decomposing on that solid, which the model can't show, so a real window may end far lower.", "solids_within_a_cycle": "At 375 °C rev-vdW-DF2 favours solid C after RuCp2, by 0.77 eV an atom; and RuO2 after O2, by 0.61 eV an atom. The model keeps such atoms on top, for another dose to remove, so a real film may be less pure, or that solid.", "self-limited growth, without the window's other conditions": {"rev-vdW-DF2": "275 to 400 °C", "r²SCAN+rVV10": "275 to 400 °C", "optB88-vdW": "225 and 275 to 400 °C", "RPBE": "none"}}}